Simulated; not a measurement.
{"formula": "RhAuSb4", "space_group": "P2_1/c", "property": "relaxed structure and formation energy", "method": {"name": "r²SCAN", "program": "dft", "known_error": "On compounds other than oxides and halides in our tests, it missed measured formation enthalpies by 0.06 eV per atom and volumes by 1.6% on average. Its competing phases and elements may have used any of our builds. Put on one zero, their energies agreed within 0.13 meV per atom in nine of ten, but about one magnetic run in fifty ended in another state."}, "notes": ["A learned potential took the relaxation's first steps, and DFT finished it. No distortion of lower symmetry was looked for, except any that an order of spins or orbitals brings, so the crystal may be unstable against one.", "The values with spin–orbit coupling rest on a further run, with no atom moved. All the others leave it out.", "The hull is built from a list of measured and predicted phases of these elements, in the same method. Most of those were relaxed by a learned potential and then loosely by DFT, which in a few left the potential's cell as it was.", "In our tests the cohesive energies of 22 transition metals missed by 0.4 eV per atom on average, and a compound carries its elements' errors in proportion.", "The states at the Fermi level are averaged over about 0.1 eV.", "A label such as Sb1 counts that element's sites, in the structure's order.", "The formation energy is relative to fcc Rh, fcc Au and rhombohedral Sb.", "Our list of phases has no other structure of this formula, so none was compared."], "values": {"formation_energy_eV_per_atom": -0.283, "energy_above_hull_meV_per_atom": 27, "cohesive_energy_eV_per_atom": 3.46, "band_gap_eV": 0.0, "states_at_fermi_level_per_eV_per_atom": 0.2, "unenhanced_sommerfeld_coefficient_mJ_per_K2_per_mol_of_atoms": 0.48, "density_g_per_cm3": 9.29, "volume_Å3_per_atom": 23.44, "magnetic_order": "none", "formation_energy_with_spin_orbit_eV_per_atom": -0.292, "band_gap_with_spin_orbit_eV": 0.0, "states_at_fermi_level_with_spin_orbit_per_eV_per_atom": 0.18, "dimensions_of_bonding": 3, "is_polar": false, "nearest_neighbours_Å": {"Rh–Sb": 2.62, "Au–Sb": 2.76}, "neighbours": {"Rh": "6 Sb (2 at 2.62, 2 at 2.66 and 2 at 2.67 Å) [octahedron, angles 84 to 96°]", "Au": "6 Sb (2 at 2.76, 2 at 2.78 and 2 at 2.83 Å) [octahedron, angles 84 to 96°]", "Sb1": "2 Rh at 2.66 and 2.67 Å, 1 Au at 2.83 Å and 1 Sb at 2.84 Å", "Sb2": "1 Rh at 2.62 Å, 2 Au at 2.76 and 2.78 Å and 1 Sb at 2.83 Å"}, "lowest_mixture_of_other_formulas": [{"formula": "RhSb3", "space_group": "Im-3", "share_of_atoms": 0.667, "formation_energy_eV_per_atom": -0.443, "structure_is_from": "the Materials Project"}, {"formula": "AuSb2", "space_group": "Pa-3", "share_of_atoms": 0.25, "formation_energy_eV_per_atom": -0.059, "structure_is_from": "the Materials Project"}, {"formula": "Au", "share_of_atoms": 0.083}], "energy_above_that_mixture_meV_per_atom": 27}, "structure": {"cell": {"a": 6.557, "b": 6.548, "c": 6.551, "beta": 90.19}, "sites": [["Rh", "2a", 0, 0, 0], ["Au", "2d", 0.5, 0, 0.5], ["Sb", "4e", 0.1111, 0.131, 0.632], ["Sb", "4e", 0.3633, 0.6188, 0.6167]], "relaxed_in": "r²SCAN", "before_relaxation": {"source": "a calculated one from the Alexandria database", "space_group": "P2_1/c", "cell": {"a": 6.609, "b": 6.592, "c": 6.592, "beta": 90.18}, "sites": [["Rh", "2a", 0, 0, 0], ["Au", "2d", 0.5, 0, 0.5], ["Sb", "4e", 0.1114, 0.1316, 0.6331], ["Sb", "4e", 0.3619, 0.6197, 0.6165]]}}, "notes_on_the_results": {"notes": ["The relaxed crystal is itself among the listed phases, one from Alexandria.", "No lower state came from starting with parallel or opposed spins.", "It has no gap, as the valence and conduction bands overlap, by at least 0.59 eV.", "With spin–orbit coupling it has no gap, as the valence and conduction bands overlap by at least 0.51 eV. Without it there is none, as they overlap by at least 0.59 eV. The two overlaps come from different k-points, so a change in them needn't all be the coupling's."]}, "run_times": {"relaxation_and_ground_state": ["The learned potential PET-MAD, first guess at the structure, which DFT may not use (12 atoms): 15 s on 4 vCPUs (AMD EPYC).", "r²SCAN single point, 3 runs (12 atoms): from 13 s (128 k-points, light settings) to 20 s (36 k-points, spin-polarised) on 4 vCPUs (AMD EPYC), summing to 52 s.", "r²SCAN single point, 9 runs: from 10 s (12 atoms, 108 k-points, spin-polarised, light settings) to 29 s (24 atoms, 4×4×4 k-mesh, spin-polarised, light settings) on 16 vCPUs, summing to 2.7 min.", "r²SCAN relaxation (12 atoms, 128 k-points, 6 steps): 15 s on 16 vCPUs (AMD EPYC).", "r²SCAN single point with band energies, 3 runs (12 atoms, 150 k-points): from 12 s (bands at 40 k-points) to 21 s (bands at 236 k-points) on 16 vCPUs (AMD EPYC), summing to 46 s.", "r²SCAN single point with density of states (12 atoms, 90 k-points, 720-point k-mesh for the density of states): 15 s on 16 vCPUs (AMD EPYC).", "r²SCAN+SOC single point with density of states (12 atoms, 90 k-points, 720-point k-mesh for the density of states): 71 s on 16 vCPUs (AMD EPYC).", "r²SCAN+SOC single point with band energies (12 atoms, 90 k-points, bands at 15 k-points): 21 s on 16 vCPUs (AMD EPYC).", "Together these used 93 vCPU-minutes."]}}